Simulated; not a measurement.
{"subject": "Diffusion of Ti along the coincidence interface of Ru(0001) with β-Si3N4(0001)", "series": ["Solutes and the host's own atoms diffusing along the coincidence interface of Ru(0001) with β-Si3N4(0001), in which the moving element changes", "Diffusion of Ti along interfaces of Ru (hcp), in which the liner or cap changes"], "method": "Plane-wave PAW r²SCAN, at a cutoff of 510 eV, with no spin–orbit coupling, zero-point energy, tunnelling or entropy. The periodic cell has 318 sites and one defect, 13.5 Å from its images. Its size is fixed, as are the atoms at its second interface, 12.5 Å away. The perfect crystal's cell has 96 sites, and meshes that are about as dense. A learned potential proposed the defect's forms and the hops between them, some of several atoms at once, from 4.5 Å into the Ru, where heights are negative, to 1.0 Å beyond the interface. The guest wasn't tried on the sites of the Si3N4 or inside that, where it may lie lower. An optimiser of ours then relaxed on r²SCAN's forces the forms that might be lowest, and the forms and saddles of the lowest routes, aiming at 0.03 eV/Å, on 2 k-points and with a Gaussian smearing of 0.25 eV. Those runs had no spin. It passed by those of the host's hops that the potential, corrected by the case's DFT results, put about 0.3 eV or more under their route's top. Hops in which atoms pass from site to site in a ring round the cell were left out. Each relaxed hop was traced from end to end, in steps that move no atom by more than about 1 Å, so a short one may have no points but its ends and its top. No frequencies were calculated. Each energy is a single point on 16 k-points, with a search for lower electronic states, extrapolated from a smearing of 0.15 eV. There the program solves a few k-points and interpolates to the rest, and the search's trials take a coarser mesh. The other methods are such single points on r²SCAN's deciding structures, on 16 k-points, scaled to their own volume of Ru: PBEsol (480 eV, lengths × 0.9954) and RPBE (480 eV, lengths × 1.0116). Lengths, charges and moments are r²SCAN's. A route is a chain of hops that carries Ti on without end, at least partly along the named direction, and its migration barrier is its highest point over that defect's lowest form. A guest and its vacancy or extra atom travel together, within about half the cell's width, so routes on which they part are left out. Each activation energy counts from the lowest state in its own cell, so where the interface binds the mover it can have a higher one than the crystal and still carry more. An activation energy adds the cost of forming that defect from the lowest state of Ti in the same cell, with the host's atoms taken from or given to the perfect crystal.", "known_errors": "In random cases without a gap, a second search, twice as hard and on another potential, changed the easiest direction's value by 0.03 eV on average (2% of the mean value), and by over 0.1 eV in 4 of 32, and the other direction's by 0.02 eV on average (1% of the mean value), and by over 0.1 eV in 3 of 32. In tests, mostly of metals' grain boundaries, a new search in a cell of about twice the area changed the easiest direction's value by 0.15 eV on average (8% of the mean value), and by over 0.1 eV in 7 of 12, and the other direction's by 0.13 eV on average (6% of the mean value), and by over 0.1 eV in 3 of 11. One ordered boundary or interface at 0 K isn't a real one, which is more disordered and has many routes.", "lab_check": "This sort missed its lab check, of activation energies along wires' interfaces. Differences between liners or caps were off by 0.39 eV, or 128% of their measured size. Real liners and caps are often amorphous, and ours are crystals.", "clean_interface": {"method": "r²SCAN", "surface_cells_of_wire_and_partner": [25, 3], "angle_between_their_shortest_lattice_vectors_deg": 30.0, "wire_strain_percent": 0, "partner_principal_strains_percent": [2.6, 2.6], "wire_thickness_A": 12.5, "partner_thickness_A": 12.0, "wire_atoms_in_a_full_layer": 25, "wire_atoms_added_at_the_interface": 0, "wires_outer_layers": [{"atoms": 25, "spacing_from_the_partners_first_layer_A": 2.01}], "pairs_across_the_interface": {"Ru-N": {"shortest_A": 2.09, "within_2.6_A": {"pairs_per_nm2": 11.4, "mean_A": 2.26}}, "Ru-Si": {"shortest_A": 2.3, "within_3.08_A": {"pairs_per_nm2": 17.1, "mean_A": 2.69}}}, "work_of_separation_J_m2": 2.63, "work_of_parting_one_layer_within_the_wire_J_m2": 5.14, "found_by": "learned potentials' searches over translations and the number of the wire's atoms, with the lowest forms relaxed in r²SCAN. The orientation and termination were chosen, and the interface was kept sharp."}, "in_the_perfect_crystal": [{"defect": "Ti on a site", "searched": {"PET-MAD": {"starts": 5, "forms": 1}, "r²SCAN": {"forms": 1}}, "forms": [{"form": "A", "Ti": {"neighbours_A": {"Ru": [2.66, 2.66, 2.66, 2.66, 2.66, 2.66, 2.72, 2.73, 2.73, 2.73, 2.73, 2.73]}, "next_atom_beyond_those_A": 3.77, "Voronoi_volume_A3": 13.8, "from_the_nearest_Ru_site_A": 0.0, "Bader_charge_e": 1.46}, "over_the_lowest_form_eV": {"r²SCAN": 0.0}}], "lowest_form_over_the_lowest_state_of_Ti_here_eV": {"r²SCAN": 0.0, "PBEsol": 0.0, "RPBE": 0.0}}, {"defect": "Ti in place of Ru, with one Ru vacancy", "searched": {"PET-MAD": {"starts": 40, "forms": 15, "paths": 51}, "r²SCAN": {"forms": 9, "paths": 2, "further_tops_looked_at": 6}}, "forms": [{"form": "A", "Ti": {"neighbours_A": {"Ru": [2.61, 2.61, 2.65, 2.65, 2.72, 2.72, 2.72, 2.75, 2.75, 2.78, 2.78]}, "next_atom_beyond_those_A": 3.67, "Voronoi_volume_A3": 15.2, "from_the_nearest_Ru_site_A": 0.13, "Bader_charge_e": 1.45}, "emptiest_Ru_site_before_it_was_emptied": {"neighbours_A": {"Ru": [2.64, 2.64, 2.64, 2.64, 2.64, 2.64, 2.7, 2.7, 2.7, 2.7, 2.7, 2.7]}, "next_atom_beyond_those_A": 3.78, "Voronoi_volume_A3": 13.5}, "nearest_atom_to_that_site_now_A": 2.51, "Ti_to_that_A": 2.51, "over_the_lowest_form_eV": {"r²SCAN": 0.0}}, {"form": "B", "Ti": {"neighbours_A": {"Ru": [2.62, 2.62, 2.65, 2.67, 2.67, 2.7, 2.7, 2.71, 2.76, 2.8, 2.87]}, "next_atom_beyond_those_A": 3.66, "Voronoi_volume_A3": 15.2, "from_the_nearest_Ru_site_A": 0.13, "Bader_charge_e": 1.45}, "emptiest_Ru_site_before_it_was_emptied": {"neighbours_A": {"Ru": [2.64, 2.64, 2.64, 2.64, 2.64, 2.64, 2.7, 2.7, 2.7, 2.7, 2.7, 2.7]}, "next_atom_beyond_those_A": 3.78, "Voronoi_volume_A3": 13.5}, "nearest_atom_to_that_site_now_A": 2.58, "Ti_to_that_A": 2.58, "over_the_lowest_form_eV": {"r²SCAN": 0.07}}, {"form": "C", "Ti": {"neighbours_A": {"Ru": [2.66, 2.66, 2.66, 2.66, 2.67, 2.67, 2.72, 2.72, 2.72, 2.72, 2.72, 2.73]}, "next_atom_beyond_those_A": 3.77, "Voronoi_volume_A3": 13.8, "from_the_nearest_Ru_site_A": 0.0, "Bader_charge_e": 1.46}, "emptiest_Ru_site_before_it_was_emptied": {"neighbours_A": {"Ru": [2.64, 2.64, 2.64, 2.64, 2.64, 2.64, 2.7, 2.7, 2.7, 2.7, 2.7, 2.7]}, "next_atom_beyond_those_A": 3.78, "Voronoi_volume_A3": 13.5}, "nearest_atom_to_that_site_now_A": 2.6, "Ti_to_that_A": 6.58, "over_the_lowest_form_eV": {"r²SCAN": 0.07}}, {"form": "D", "Ti": {"neighbours_A": {"Ru": [2.66, 2.66, 2.66, 2.66, 2.66, 2.66, 2.71, 2.71, 2.72, 2.72, 2.74, 2.74]}, "next_atom_beyond_those_A": 3.77, "Voronoi_volume_A3": 13.8, "from_the_nearest_Ru_site_A": 0.01, "Bader_charge_e": 1.45}, "emptiest_Ru_site_before_it_was_emptied": {"neighbours_A": {"Ru": [2.64, 2.64, 2.64, 2.64, 2.64, 2.64, 2.7, 2.7, 2.7, 2.7, 2.7, 2.7]}, "next_atom_beyond_those_A": 3.78, "Voronoi_volume_A3": 13.5}, "nearest_atom_to_that_site_now_A": 2.61, "Ti_to_that_A": 4.69, "over_the_lowest_form_eV": {"r²SCAN": 0.08}}], "lowest_form_over_the_lowest_state_of_Ti_here_eV": {"r²SCAN": 2.77, "PBEsol": 2.97, "RPBE": 2.6}, "main_hops": [{"hop": 1, "between_forms": ["A", "A"], "atoms_that_move_A": [["Ti", 2.38]], "Ti_at_the_top": {"neighbours_A": {"Ru": [2.43, 2.44, 2.44, 2.44]}, "next_atom_beyond_those_A": 2.99, "Voronoi_volume_A3": 17.2, "Bader_charge_e": 1.43}, "top_over_its_two_ends_eV": {"r²SCAN": [0.69, 0.69]}, "top_over_the_lowest_form_eV": {"r²SCAN": 0.69}}, {"hop": 2, "between_forms": ["A", "B"], "atoms_that_move_A": [["Ru", 2.65]], "Ru_at_the_top": {"neighbours_A": {"Ti": [2.38], "Ru": [2.44, 2.48, 2.5]}, "next_atom_beyond_those_A": 2.92, "Voronoi_volume_A3": 17.2, "Bader_charge_e": -0.14}, "top_over_its_two_ends_eV": {"r²SCAN": [2.29, 2.22]}, "top_over_the_lowest_form_eV": {"r²SCAN": 2.29}}], "lowest_route_in_any_direction": {"hops_in_a_repeat": 6, "repeat_A": 4.26, "highest_hop": 2, "migration_barrier_eV": {"r²SCAN": 2.29, "PBEsol": 2.35, "RPBE": 2.13}}}, {"defect": "Ti as an interstitial, or on a site beside an interstitial Ru atom", "not_calculated": "The learned potential put this defect's forms, and any routes that it found, over 1 eV above another's."}], "at_the_interface": [{"defect": "Ti on a site", "searched": {"PET-MAD": {"starts": 34, "forms": 18}, "r²SCAN": {"forms": 4}}, "forms": [{"form": "A", "Ti": {"height_A": -0.68, "neighbours_A": {"N": [2.0]}, "next_atom_beyond_those_A": 2.62, "Voronoi_volume_A3": 15.0, "from_the_nearest_Ru_site_A": 0.32, "Bader_charge_e": 1.57}, "over_the_lowest_form_eV": {"r²SCAN": 0.0}}], "lowest_form_over_the_lowest_state_of_Ti_here_eV": {"r²SCAN": 0.0, "PBEsol": 0.0, "RPBE": 0.0}}, {"defect": "Ti in place of Ru, with one Ru vacancy", "searched": {"PET-MAD": {"starts": 292, "forms": 264, "paths": 209}, "r²SCAN": {"forms": 18, "paths": 13, "further_tops_looked_at": 1}}, "forms": [{"form": "A", "Ti": {"height_A": -0.7, "neighbours_A": {"N": [2.0]}, "next_atom_beyond_those_A": 2.63, "Voronoi_volume_A3": 15.5, "from_the_nearest_Ru_site_A": 0.32, "Bader_charge_e": 1.55}, "emptiest_Ru_site_before_it_was_emptied": {"height_A": -1.07, "neighbours_A": {"N": [2.23], "Si": [2.38], "Ru": [2.52, 2.59, 2.62, 2.65, 2.68, 2.7, 2.78, 2.82, 2.82]}, "next_atom_beyond_those_A": 3.02, "Voronoi_volume_A3": 13.0}, "nearest_atom_to_that_site_now_A": 2.16, "Ti_to_that_A": 2.85, "over_the_lowest_form_eV": {"r²SCAN": 0.0}}, {"form": "B", "Ti": {"height_A": -0.64, "neighbours_A": {"N": [2.28], "Ru": [2.48, 2.7, 2.73, 2.86, 2.89, 2.97]}, "next_atom_beyond_those_A": 3.0, "Voronoi_volume_A3": 17.3, "from_the_nearest_Ru_site_A": 0.54, "Bader_charge_e": 1.5}, "emptiest_Ru_site_before_it_was_emptied": {"height_A": -1.02, "neighbours_A": {"Ru": [2.55, 2.57, 2.61, 2.61, 2.61, 2.62, 2.68, 2.82, 2.85], "N": [3.03, 3.07], "Si": [3.04]}, "next_atom_beyond_those_A": 3.55, "Voronoi_volume_A3": 15.1}, "nearest_atom_to_that_site_now_A": 2.3, "Ti_to_that_A": 2.3, "over_the_lowest_form_eV": {"r²SCAN": 0.33}}, {"form": "C", "Ti": {"height_A": -0.19, "neighbours_A": {"N": [2.17], "Ru": [2.32]}, "next_atom_beyond_those_A": 2.56, "Voronoi_volume_A3": 16.7, "from_the_nearest_Ru_site_A": 1.0, "Bader_charge_e": 1.52}, "emptiest_Ru_site_before_it_was_emptied": {"height_A": -1.02, "neighbours_A": {"Ru": [2.55, 2.57, 2.61, 2.61, 2.61, 2.62, 2.68, 2.82, 2.85], "N": [3.03, 3.07], "Si": [3.04]}, "next_atom_beyond_those_A": 3.55, "Voronoi_volume_A3": 15.1}, "nearest_atom_to_that_site_now_A": 2.5, "Ti_to_that_A": 2.54, "over_the_lowest_form_eV": {"r²SCAN": 0.39}}, {"form": "D", "Ti": {"height_A": -0.75, "neighbours_A": {"N": [2.18], "Ru": [2.54, 2.56, 2.7, 2.73, 2.73, 2.82, 2.85, 2.85, 2.99], "Si": [2.62]}, "next_atom_beyond_those_A": 3.38, "Voronoi_volume_A3": 15.0, "from_the_nearest_Ru_site_A": 0.24, "Bader_charge_e": 1.5}, "emptiest_Ru_site_before_it_was_emptied": {"height_A": -1.18, "neighbours_A": {"Si": [2.3], "Ru": [2.5, 2.52, 2.55, 2.63, 2.64, 2.65, 2.67, 2.69, 2.83]}, "next_atom_beyond_those_A": 3.07, "Voronoi_volume_A3": 13.3}, "nearest_atom_to_that_site_now_A": 2.21, "Ti_to_that_A": 4.59, "over_the_lowest_form_eV": {"r²SCAN": 1.05}}, {"form": "E", "Ti": {"height_A": -0.71, "neighbours_A": {"N": [1.98]}, "next_atom_beyond_those_A": 2.44, "Voronoi_volume_A3": 16.7, "from_the_nearest_Ru_site_A": 0.52, "Bader_charge_e": 1.58}, "emptiest_Ru_site_before_it_was_emptied": {"height_A": -0.98, "neighbours_A": {"N": [2.15], "Ru": [2.56, 2.62, 2.62, 2.63, 2.64, 2.69, 2.7, 2.82, 2.82]}, "next_atom_beyond_those_A": 3.19, "Voronoi_volume_A3": 14.2}, "nearest_atom_to_that_site_now_A": 2.15, "Ti_to_that_A": 2.15, "over_the_lowest_form_eV": {"r²SCAN": 1.05}}], "lowest_form_over_the_lowest_state_of_Ti_here_eV": {"r²SCAN": 1.05, "PBEsol": 1.11, "RPBE": 1.01}, "main_hops": [{"hop": 1, "between_forms": ["C", "B"], "atoms_that_move_A": [["Ti", 2.17]], "Ti_at_the_top": {"height_A": -0.07, "neighbours_A": {"N": [2.1, 2.52, 2.74], "Ru": [2.5, 2.56, 2.63]}, "next_atom_beyond_those_A": 2.89, "Voronoi_volume_A3": 14.8, "Bader_charge_e": 1.56}, "top_over_its_two_ends_eV": {"r²SCAN": [1.85, 1.91]}, "top_over_the_lowest_form_eV": {"r²SCAN": 2.24}}, {"hop": 2, "between_forms": ["E", "D"], "atoms_that_move_A": [["Ru", 2.56]], "Ru_at_the_top": {"height_A": -0.8, "neighbours_A": {"Si": [2.36], "Ru": [2.41, 2.5, 2.57, 2.81], "N": [2.78]}, "next_atom_beyond_those_A": 3.02, "Voronoi_volume_A3": 16.9, "Bader_charge_e": -0.18}, "top_over_its_two_ends_eV": {"r²SCAN": [1.24, 1.24]}, "top_over_the_lowest_form_eV": {"r²SCAN": 2.29}}], "lowest_route_along_[2-1-10]": {"hops_in_a_repeat": 22, "repeat_A": {"[2-1-10]": 13.52, "[01-10]": 0.0}, "highest_hop": 2, "migration_barrier_eV": {"r²SCAN": 2.29, "PBEsol": 2.4, "RPBE": 2.13}}, "lowest_route_along_[01-10]": {"hops_in_a_repeat": 22, "repeat_A": {"[2-1-10]": 6.76, "[01-10]": 11.71}, "highest_hop": 2, "migration_barrier_eV": {"r²SCAN": 2.29, "PBEsol": 2.4, "RPBE": 2.13}}}, {"defect": "Ti as an interstitial, or on a site beside an interstitial Ru atom", "searched": {"PET-MAD": {"starts": 267, "forms": 86, "paths": 727}, "r²SCAN": {"forms": 11, "paths": 12, "further_tops_looked_at": 14}}, "forms": [{"form": "A", "Ti": {"height_A": 1.2, "neighbours_A": {"N": [2.13, 2.19, 2.32, 2.59], "Ru": [2.44]}, "next_atom_beyond_those_A": 2.7, "Voronoi_volume_A3": 13.5, "from_the_nearest_Ru_site_A": 2.34, "Bader_charge_e": 1.66}, "over_the_lowest_form_eV": {"r²SCAN": 0.0}}, {"form": "B", "Ti": {"height_A": 0.62, "neighbours_A": {"N": [2.05, 2.09, 2.13], "Ru": [2.27, 2.35], "Si": [2.41]}, "next_atom_beyond_those_A": 2.65, "Voronoi_volume_A3": 11.3, "from_the_nearest_Ru_site_A": 2.07, "Bader_charge_e": 1.58}, "over_the_lowest_form_eV": {"r²SCAN": 1.66}}], "lowest_form_over_the_lowest_state_of_Ti_here_eV": {"r²SCAN": 0.19, "PBEsol": 0.15, "RPBE": 0.34}, "main_hops": [{"hop": 1, "between_forms": ["A", "B"], "atoms_that_move_A": [["Ti", 3.79]], "Ti_at_the_top": {"height_A": 0.98, "neighbours_A": {"N": [1.86, 1.95]}, "next_atom_beyond_those_A": 2.33, "Voronoi_volume_A3": 11.7, "Bader_charge_e": 1.79}, "top_over_its_two_ends_eV": {"r²SCAN": [3.75, 2.09]}, "top_over_the_lowest_form_eV": {"r²SCAN": 3.75}}], "lowest_route_along_[2-1-10]": {"hops_in_a_repeat": 11, "repeat_A": {"[2-1-10]": 6.76, "[01-10]": 11.71}, "highest_hop": 1, "migration_barrier_eV": {"r²SCAN": 3.75, "PBEsol": 3.9, "RPBE": 3.28}}, "lowest_route_along_[01-10]": {"hops_in_a_repeat": 11, "repeat_A": {"[2-1-10]": 6.76, "[01-10]": 11.71}, "highest_hop": 1, "migration_barrier_eV": {"r²SCAN": 3.75, "PBEsol": 3.9, "RPBE": 3.28}}}], "result": {"in the perfect crystal": {"carried_in_r²SCAN_by": "Ti in place of Ru, with one Ru vacancy", "activation_energy_eV": {"r²SCAN": 5.06, "PBEsol": 5.33, "RPBE": 4.73}}, "along [2-1-10]": {"carried_in_r²SCAN_by": "Ti in place of Ru, with one Ru vacancy", "activation_energy_eV": {"r²SCAN": 3.34, "PBEsol": 3.5, "RPBE": 3.14}}, "along [01-10]": {"carried_in_r²SCAN_by": "Ti in place of Ru, with one Ru vacancy", "activation_energy_eV": {"r²SCAN": 3.34, "PBEsol": 3.5, "RPBE": 3.14}}, "segregation_energy_eV_negative_if_bound": {"r²SCAN": -1.21, "PBEsol": -1.14, "RPBE": -1.12}, "easiest_top_over_the_lowest_state_in_the_perfect_crystal_eV": {"r²SCAN": 2.14, "PBEsol": 2.36, "RPBE": 2.02}, "easiest_direction_less_the_perfect_crystal_eV": {"r²SCAN": -1.72, "PBEsol": -1.82, "RPBE": -1.59}, "agreement": "The methods agree on the sign. In r²SCAN, PBEsol and RPBE the activation energy is lower along the interface. They span 0.23 eV, or 13% of the largest.", "with_the_segregation_energy_counted": {"about": "That difference plus the segregation energy is the change in the activation energy of the flux of Ti, while it's dilute and in equilibrium with the perfect crystal. A strongly bound one soon fills its sites, and then gains less.", "easiest_direction_less_the_perfect_crystal_eV": {"r²SCAN": -2.92, "PBEsol": -2.97, "RPBE": -2.71}, "agreement": "The methods agree on the sign. In r²SCAN, PBEsol and RPBE that flux has a lower activation energy along the interface. They span 0.26 eV, or 9% of the largest."}, "log10_rates": {"about": "The common logarithm of (kT/h) exp(−E/kT), per second, with that activation energy as E. The prefactor is assumed, and entropies and correlation are left out, so it may be off by a few powers of ten.", "at_100_C": {"easiest direction": {"r²SCAN": -32.2, "PBEsol": -34.4, "RPBE": -29.5, "spread": 4.9}, "perfect crystal": {"r²SCAN": -55.4, "PBEsol": -59.1, "RPBE": -51.0, "spread": 8.1}}, "at_400_C": {"easiest direction": {"r²SCAN": -11.9, "PBEsol": -13.1, "RPBE": -10.4, "spread": 2.7}, "perfect crystal": {"r²SCAN": -24.7, "PBEsol": -26.8, "RPBE": -22.3, "spread": 4.5}}}}, "structures": {"of": "Ti in place of Ru, with one Ru vacancy, at the interface, relaxed in r²SCAN", "cell_A": [[13.5215, 0.0, 0.0], [-6.7608, 11.71, 0.0], [0.0, 0.0, 24.551]], "interface_at_z_A": 12.28, "symbols": "Si Si Si N N N N Si Si Si N N N N Si Si Si N N N N Si Si Si N N N N Si Si Si N N N N Si Si Si N N N N Ru Ru Ru Ru Ru Ru Ru Ru Ru Ru Ru Ru Ru Ru Ru Ru Ru Ru Ru Ru Ru Ru Ru Ru Ru Si Si Si N N N N Si Si Si N N N N Si Si Si N N N N Si Si Si N N N N Si Si Si N N N N Si Si Si N N N N Si Si Si N N N N Si Si Si N N N N Si Si Si N N N N Si Si Si N N N N Si Si Si N N N N Si Si Si N N N N Si Si Si N N N N Si Si Si N N N N Si Si Si N N N N Si Si Si N N N N Si Si Si N N N N Si Si Si N N N N Ru Ru Ru Ru Ru Ru Ru Ru Ru Ru Ru Ru Ru Ru Ru Ru Ru Ru Ru Ru Ru Ru Ru Ru Ru Ru Ru Ru Ru Ru Ru Ru Ru Ru Ru Ru Ru Ru Ru Ru Ru Ru Ru Ru Ru Ru Ru Ru Ru Ru Ru Ru Ru Ru Ru Ru Ru Ru Ru Ru Ru Ru Ru Ru Ru Ru Ru Ru Ru Ru Ru Ru Ru Ru Ru Ru Ru Ru Ru Ru Ru Ru Ru Ru Ru Ru Ru Ru Ru Ru Ru Ru Ru Ru Ru Ru Ru Ru Ru Ru Ru Ru Ru Ru Ru Ru Ru Ru Ru Ru Ru Ru Ru Ru Ru Ru Ru Ru Ru Ru Ru Ru Ru Ti", "lowest_form_A": [[5.56, 6.4, 21.94], [5.19, 9.4, 21.88], [2.72, 7.6, 21.95], [4.49, 7.79, 22.01], [11.28, 1.07, 21.82], [6.95, 1.43, 21.82], [2.04, 9.21, 21.82], [-1.22, 10.32, 21.88], [5.22, 1.65, 21.95], [-4.0, 11.5, 21.94], [4.5, 0.03, 22.01], [4.53, 5.0, 21.82], [0.17, 5.33, 21.82], [2.06, 1.39, 21.82], [-1.19, 2.46, 21.95], [-1.56, 5.52, 21.94], [9.54, 3.7, 21.88], [-2.23, 3.9, 22.01], [-2.26, 8.89, 21.8], [6.95, 9.22, 21.8], [8.83, 5.32, 21.8], [7.97, 1.47, 23.22], [1.5, 10.07, 23.22], [10.8, 0.17, 23.22], [9.01, 0.0, 23.22], [2.04, 6.82, 23.37], [6.61, 6.43, 23.38], [4.72, 10.33, 23.2], [1.08, 5.34, 23.28], [1.6, 2.17, 23.28], [4.08, 4.2, 23.28], [2.25, 3.9, 23.21], [-4.5, 10.58, 23.38], [-0.18, 10.26, 23.2], [4.88, 2.63, 23.37], [7.9, 9.18, 23.23], [8.38, 6.16, 23.23], [-2.76, 8.08, 23.23], [-4.51, 7.81, 23.18], [8.97, 2.83, 23.2], [-0.17, 2.26, 23.37], [-2.11, 6.41, 23.38], [4.95, 10.17, 0.68], [10.39, 0.82, 0.84], [9.0, 3.11, 0.68], [7.59, 5.4, 0.71], [6.31, 7.77, 0.62], [-5.88, 10.24, 0.71], [-0.46, 0.89, 0.66], [-1.81, 3.14, 0.74], [-3.13, 5.49, 0.62], [-4.51, 7.81, 0.79], [-3.19, 10.16, 0.62], [2.24, 0.79, 0.64], [0.85, 3.18, 0.82], [-0.44, 5.47, 0.64], [-1.72, 7.78, 0.71], [-0.43, 10.15, 0.68], [4.94, 0.76, 0.74], [3.58, 3.05, 0.82], [2.33, 5.48, 0.82], [1.0, 7.76, 0.66], [2.27, 10.11, 0.84], [7.61, 0.78, 0.84], [6.22, 3.07, 0.66], [4.96, 5.45, 0.64], [3.63, 7.81, 0.74], [5.67, 6.36, 13.26], [5.35, 9.5, 13.32], [2.9, 7.54, 13.33], [4.67, 7.86, 13.36], [11.39, 1.16, 13.33], [6.86, 1.35, 13.3], [2.19, 9.1, 13.32], [-1.1, 10.15, 13.29], [5.14, 1.52, 13.32], [-4.02, 11.42, 13.29], [-2.22, 11.54, 13.36], [4.53, 5.02, 13.21], [0.19, 5.34, 13.22], [2.14, 1.36, 13.23], [-1.09, 2.52, 13.34], [-1.56, 5.57, 13.26], [9.55, 3.56, 13.11], [11.33, 3.9, 13.2], [-2.12, 8.76, 13.21], [7.04, 9.31, 13.25], [8.81, 5.17, 13.2], [7.98, 1.39, 14.6], [1.64, 10.05, 14.63], [10.81, 0.22, 14.63], [9.06, -0.02, 14.54], [2.31, 6.69, 14.73], [6.62, 6.31, 14.72], [4.78, 10.33, 14.71], [1.24, 5.3, 14.62], [1.63, 2.27, 14.64], [4.03, 4.1, 14.6], [2.29, 3.89, 14.51], [-4.47, 10.6, 14.75], [-0.12, 10.2, 14.7], [4.7, 2.47, 14.71], [8.04, 9.19, 14.64], [8.35, 6.1, 14.62], [-2.71, 7.94, 14.62], [-4.46, 7.73, 14.52], [9.05, 2.79, 14.64], [-0.11, 2.48, 14.75], [-2.02, 6.35, 14.74], [5.58, 6.35, 16.12], [5.27, 9.41, 16.12], [2.79, 7.59, 16.14], [4.55, 7.78, 16.1], [11.31, 1.03, 16.11], [7.02, 1.43, 16.09], [2.08, 9.21, 16.12], [-1.17, 10.25, 16.1], [5.26, 1.61, 16.13], [-3.96, 11.5, 16.15], [4.56, -0.02, 16.1], [4.54, 4.92, 16.09], [0.26, 5.32, 16.09], [2.08, 1.41, 16.11], [-1.16, 2.45, 16.15], [-1.5, 5.48, 16.13], [9.55, 3.67, 16.07], [11.31, 3.86, 16.09], [-2.21, 8.82, 16.07], [7.03, 9.21, 16.09], [8.82, 5.28, 16.08], [8.0, 1.41, 17.52], [1.57, 10.07, 17.54], [10.8, 0.17, 17.54], [9.04, -0.02, 17.52], [2.27, 6.75, 17.58], [6.56, 6.34, 17.57], [4.78, 10.27, 17.55], [1.24, 5.32, 17.54], [1.57, 2.27, 17.54], [4.04, 4.08, 17.53], [2.28, 3.89, 17.52], [-4.49, 10.66, 17.58], [-0.2, 10.24, 17.55], [4.77, 2.47, 17.57], [8.01, 9.21, 17.53], [8.33, 6.16, 17.52], [-2.72, 7.97, 17.52], [-4.48, 7.78, 17.5], [9.04, 2.85, 17.53], [-0.19, 2.44, 17.59], [-1.99, 6.36, 17.57], [5.57, 6.36, 19.01], [5.24, 9.41, 18.99], [2.77, 7.6, 19.03], [4.53, 7.79, 19.02], [11.31, 1.02, 18.98], [7.0, 1.44, 18.97], [2.03, 9.21, 18.98], [-1.2, 10.27, 18.98], [5.24, 1.61, 19.02], [-3.99, 11.51, 19.03], [4.52, -0.01, 19.02], [4.54, 4.93, 18.97], [0.24, 5.34, 18.98], [2.04, 1.41, 18.99], [-1.19, 2.46, 19.02], [-1.52, 5.51, 19.02], [9.53, 3.7, 18.98], [-2.23, 3.89, 19.02], [-2.22, 8.83, 18.96], [7.0, 9.24, 18.96], [8.8, 5.31, 18.96], [7.98, 1.43, 20.41], [1.54, 10.09, 20.41], [10.78, 0.18, 20.41], [9.02, -0.0, 20.44], [2.25, 6.76, 20.47], [6.55, 6.37, 20.46], [4.74, 10.27, 20.41], [1.22, 5.33, 20.42], [1.55, 2.28, 20.42], [4.02, 4.09, 20.41], [2.26, 3.9, 20.44], [-4.5, 10.66, 20.47], [-0.22, 10.28, 20.42], [4.75, 2.48, 20.46], [7.98, 9.23, 20.4], [8.31, 6.19, 20.39], [-2.74, 7.99, 20.39], [-4.5, 7.8, 20.41], [9.03, 2.86, 20.41], [-0.21, 2.46, 20.47], [-2.02, 6.38, 20.46], [3.62, 10.95, 2.87], [8.99, 1.59, 2.87], [7.64, 3.9, 2.76], [6.31, 6.28, 2.84], [4.98, 8.61, 2.74], [6.29, 10.95, 2.76], [11.73, 1.58, 2.79], [10.33, 3.92, 2.74], [9.0, 6.21, 2.77], [7.62, 8.62, 2.76], [-4.5, 10.92, 2.84], [0.9, 1.55, 2.78], [-0.5, 3.95, 2.81], [-1.84, 6.24, 2.85], [-3.12, 8.62, 2.76], [-1.81, 10.91, 2.74], [3.59, 1.52, 2.81], [2.25, 3.91, 2.82], [0.87, 6.25, 2.78], [-0.44, 8.59, 2.77], [0.89, 10.91, 2.87], [6.28, 1.58, 2.79], [4.96, 3.93, 2.78], [3.65, 6.27, 2.81], [2.25, 8.57, 2.79], [4.96, 10.15, 4.93], [10.36, 0.81, 4.95], [9.0, 3.16, 4.94], [7.65, 5.47, 4.92], [6.29, 7.83, 4.93], [7.63, 10.17, 4.9], [-0.47, 0.8, 4.93], [11.69, 3.14, 4.94], [10.34, 5.47, 4.93], [-4.53, 7.82, 4.91], [-3.16, 10.16, 4.92], [2.23, 0.79, 4.91], [0.87, 3.13, 4.93], [-0.47, 5.48, 4.93], [-1.82, 7.83, 4.92], [-0.49, 10.15, 4.93], [4.94, 0.79, 4.94], [3.6, 3.13, 4.93], [2.23, 5.49, 4.93], [0.88, 7.82, 4.93], [2.24, 10.15, 4.94], [7.63, 0.79, 4.94], [6.29, 3.13, 4.93], [4.94, 5.47, 4.91], [3.59, 7.83, 4.94], [3.57, 10.95, 7.1], [8.99, 1.59, 7.11], [7.65, 3.92, 7.07], [6.28, 6.27, 7.07], [4.91, 8.61, 7.08], [6.27, 10.95, 7.07], [11.71, 1.58, 7.11], [10.35, 3.9, 7.08], [9.0, 6.28, 7.06], [7.64, 8.6, 7.05], [-4.54, 10.96, 7.08], [0.87, 1.59, 7.1], [-0.48, 3.9, 7.12], [-1.83, 6.28, 7.1], [-3.19, 8.62, 7.05], [-1.82, 10.97, 7.07], [3.58, 1.61, 7.1], [2.22, 3.93, 7.05], [0.88, 6.26, 7.1], [-0.48, 8.62, 7.08], [0.87, 10.96, 7.09], [6.28, 1.61, 7.1], [4.92, 3.92, 7.09], [3.55, 6.26, 7.09], [2.21, 8.6, 7.09], [4.91, 10.18, 9.21], [10.34, 0.8, 9.24], [9.02, 3.18, 9.23], [7.71, 5.47, 9.15], [6.29, 7.85, 9.15], [7.59, 10.14, 9.14], [-0.46, 0.78, 9.24], [-1.86, 3.14, 9.28], [10.3, 5.45, 9.16], [-4.54, 7.84, 9.2], [-3.18, 10.18, 9.15], [2.22, 0.84, 9.16], [0.84, 3.12, 9.3], [-0.47, 5.46, 9.17], [-1.87, 7.91, 9.16], [-0.47, 10.18, 9.22], [4.93, 0.89, 9.21], [3.59, 3.17, 9.28], [2.18, 5.51, 9.27], [0.82, 7.82, 9.25], [2.2, 10.16, 9.23], [7.62, 0.82, 9.2], [6.3, 3.2, 9.25], [4.9, 5.47, 9.14], [3.5, 7.8, 9.22], [3.5, 10.95, 11.27], [9.02, 1.58, 11.29], [7.72, 4.05, 11.35], [6.33, 6.29, 11.07], [4.86, 8.5, 11.23], [6.32, 10.9, 11.3], [11.7, 1.39, 11.3], [7.56, 8.64, 11.31], [-4.55, 10.9, 11.11], [0.93, 1.53, 11.39], [-0.5, 3.9, 11.44], [-1.91, 6.3, 11.1], [-3.15, 8.71, 11.31], [-1.9, 11.09, 11.22], [3.52, 1.68, 11.4], [2.17, 3.93, 11.28], [0.78, 6.24, 11.37], [-0.6, 8.54, 11.36], [0.92, 11.04, 11.28], [6.41, 1.69, 11.28], [4.96, 4.02, 11.34], [3.52, 6.18, 11.38], [2.09, 8.67, 11.3], [9.03, 6.33, 11.58]], "top_of_the_easiest_route_A": [[5.56, 6.4, 21.94], [5.19, 9.4, 21.88], [2.72, 7.6, 21.95], [4.49, 7.79, 22.01], [11.28, 1.07, 21.82], [6.95, 1.43, 21.82], [2.04, 9.21, 21.82], [-1.22, 10.32, 21.88], [5.22, 1.65, 21.95], [-4.0, 11.5, 21.94], [4.5, 0.03, 22.01], [4.53, 5.0, 21.82], [0.17, 5.33, 21.82], [2.06, 1.39, 21.82], [-1.19, 2.46, 21.95], [-1.56, 5.52, 21.94], [9.54, 3.7, 21.88], [-2.23, 3.9, 22.01], [-2.26, 8.89, 21.8], [6.95, 9.22, 21.8], [8.83, 5.32, 21.8], [7.97, 1.47, 23.22], [1.5, 10.07, 23.22], [10.8, 0.17, 23.22], [9.01, 0.0, 23.22], [2.04, 6.82, 23.37], [6.61, 6.43, 23.38], [4.72, 10.33, 23.2], [1.08, 5.34, 23.28], [1.6, 2.17, 23.28], [4.08, 4.2, 23.28], [2.25, 3.9, 23.21], [-4.5, 10.58, 23.38], [-0.18, 10.26, 23.2], [4.88, 2.63, 23.37], [7.9, 9.18, 23.23], [8.38, 6.16, 23.23], [-2.76, 8.08, 23.23], [-4.51, 7.81, 23.18], [8.97, 2.83, 23.2], [-0.17, 2.26, 23.37], [-2.11, 6.41, 23.38], [4.95, 10.17, 0.68], [10.39, 0.82, 0.84], [9.0, 3.11, 0.68], [7.59, 5.4, 0.71], [6.31, 7.77, 0.62], [-5.88, 10.24, 0.71], [-0.46, 0.89, 0.66], [-1.81, 3.14, 0.74], [-3.13, 5.49, 0.62], [-4.51, 7.81, 0.79], [-3.19, 10.16, 0.62], [2.24, 0.79, 0.64], [0.85, 3.18, 0.82], [-0.44, 5.47, 0.64], [-1.72, 7.78, 0.71], [-0.43, 10.15, 0.68], [4.94, 0.76, 0.74], [3.58, 3.05, 0.82], [2.33, 5.48, 0.82], [1.0, 7.76, 0.66], [2.27, 10.11, 0.84], [7.61, 0.78, 0.84], [6.22, 3.07, 0.66], [4.96, 5.45, 0.64], [3.63, 7.81, 0.74], [5.67, 6.36, 13.26], [5.33, 9.51, 13.32], [2.89, 7.56, 13.32], [4.66, 7.86, 13.35], [11.37, 1.19, 13.33], [6.86, 1.44, 13.32], [2.18, 9.12, 13.32], [-1.11, 10.19, 13.3], [5.14, 1.58, 13.32], [-4.02, 11.45, 13.28], [-2.22, 11.59, 13.36], [4.52, 5.03, 13.21], [0.12, 5.36, 13.15], [2.13, 1.39, 13.22], [-1.12, 2.57, 13.32], [-1.63, 5.62, 13.2], [9.53, 3.64, 13.38], [11.25, 3.94, 13.35], [-2.13, 8.8, 13.24], [7.03, 9.33, 13.24], [8.73, 5.18, 13.25], [7.95, 1.38, 14.64], [1.62, 10.06, 14.63], [10.8, 0.24, 14.63], [9.04, -0.01, 14.54], [2.27, 6.7, 14.71], [6.59, 6.35, 14.73], [4.77, 10.35, 14.7], [1.18, 5.32, 14.58], [1.6, 2.3, 14.62], [3.99, 4.12, 14.61], [2.25, 3.92, 14.48], [-4.49, 10.64, 14.74], [-0.13, 10.23, 14.71], [4.67, 2.5, 14.72], [8.02, 9.22, 14.64], [8.32, 6.16, 14.63], [-2.73, 7.97, 14.64], [-4.48, 7.78, 14.56], [9.01, 2.78, 14.76], [-0.14, 2.51, 14.74], [-2.02, 6.39, 14.72], [5.56, 6.37, 16.13], [5.24, 9.43, 16.12], [2.76, 7.61, 16.13], [4.52, 7.8, 16.1], [11.3, 1.05, 16.11], [6.99, 1.43, 16.11], [2.06, 9.22, 16.11], [-1.18, 10.28, 16.12], [5.24, 1.63, 16.14], [-3.98, 11.53, 16.14], [4.54, 0.0, 16.11], [4.52, 4.94, 16.09], [0.24, 5.34, 16.07], [2.05, 1.43, 16.1], [-1.18, 2.47, 16.14], [-1.52, 5.51, 16.12], [9.53, 3.7, 16.15], [11.29, 3.89, 16.11], [-2.23, 8.84, 16.09], [7.01, 9.23, 16.09], [8.81, 5.31, 16.1], [7.98, 1.42, 17.54], [1.56, 10.09, 17.54], [10.79, 0.19, 17.54], [9.03, -0.0, 17.53], [2.25, 6.76, 17.57], [6.55, 6.35, 17.57], [4.76, 10.28, 17.55], [1.22, 5.33, 17.52], [1.55, 2.28, 17.54], [4.02, 4.09, 17.53], [2.26, 3.9, 17.51], [-4.51, 10.68, 17.58], [-0.21, 10.26, 17.56], [4.75, 2.48, 17.58], [7.99, 9.23, 17.53], [8.31, 6.19, 17.53], [-2.73, 7.99, 17.53], [-4.49, 7.8, 17.51], [9.01, 2.86, 17.58], [-0.2, 2.46, 17.59], [-2.0, 6.38, 17.56], [5.56, 6.38, 19.02], [5.23, 9.42, 18.99], [2.75, 7.61, 19.02], [4.51, 7.8, 19.02], [11.3, 1.03, 18.98], [6.99, 1.45, 18.98], [2.02, 9.22, 18.98], [-1.2, 10.28, 18.99], [5.23, 1.62, 19.02], [-4.0, 11.52, 19.02], [4.51, 0.0, 19.03], [4.53, 4.94, 18.98], [0.23, 5.35, 18.97], [2.03, 1.42, 18.98], [-1.2, 2.47, 19.03], [-1.53, 5.52, 19.01], [9.52, 3.71, 19.0], [-2.24, 3.9, 19.03], [-2.23, 8.84, 18.97], [6.99, 9.25, 18.97], [8.78, 5.32, 18.97], [7.98, 1.43, 20.41], [1.53, 10.09, 20.41], [10.78, 0.18, 20.41], [9.02, -0.0, 20.44], [2.24, 6.76, 20.47], [6.54, 6.37, 20.46], [4.74, 10.27, 20.42], [1.21, 5.33, 20.41], [1.54, 2.29, 20.42], [4.01, 4.1, 20.42], [2.26, 3.9, 20.44], [-4.51, 10.67, 20.47], [-0.23, 10.28, 20.42], [4.74, 2.49, 20.47], [7.98, 9.23, 20.4], [8.3, 6.2, 20.4], [-2.75, 7.99, 20.4], [-4.5, 7.81, 20.42], [9.02, 2.86, 20.43], [-0.21, 2.46, 20.47], [-2.02, 6.38, 20.46], [3.63, 10.94, 2.86], [8.99, 1.58, 2.86], [7.65, 3.89, 2.77], [6.31, 6.28, 2.84], [4.98, 8.6, 2.74], [6.3, 10.95, 2.76], [11.74, 1.58, 2.79], [10.34, 3.92, 2.74], [9.01, 6.2, 2.77], [7.63, 8.62, 2.76], [-4.49, 10.92, 2.85], [0.91, 1.54, 2.78], [-0.5, 3.94, 2.81], [-1.83, 6.24, 2.86], [-3.12, 8.61, 2.76], [-1.8, 10.9, 2.74], [3.6, 1.51, 2.8], [2.25, 3.91, 2.82], [0.87, 6.25, 2.78], [-0.44, 8.59, 2.77], [0.89, 10.9, 2.87], [6.29, 1.57, 2.79], [4.96, 3.93, 2.78], [3.65, 6.27, 2.81], [2.25, 8.57, 2.79], [4.97, 10.14, 4.92], [10.37, 0.8, 4.93], [9.01, 3.14, 4.93], [7.66, 5.46, 4.9], [6.3, 7.83, 4.92], [7.65, 10.15, 4.91], [-0.46, 0.78, 4.92], [11.71, 3.12, 4.94], [10.36, 5.45, 4.94], [-4.5, 7.82, 4.92], [-3.15, 10.14, 4.93], [2.25, 0.78, 4.91], [0.88, 3.12, 4.92], [-0.46, 5.47, 4.92], [-1.81, 7.82, 4.94], [-0.48, 10.14, 4.94], [4.96, 0.77, 4.93], [3.61, 3.12, 4.92], [2.24, 5.48, 4.93], [0.89, 7.81, 4.95], [2.25, 10.14, 4.94], [7.64, 0.78, 4.94], [6.31, 3.12, 4.92], [4.95, 5.46, 4.91], [3.6, 7.82, 4.93], [3.59, 10.94, 7.09], [9.01, 1.57, 7.09], [7.66, 3.91, 7.06], [6.29, 6.26, 7.03], [4.92, 8.6, 7.07], [6.3, 10.93, 7.06], [11.73, 1.55, 7.09], [10.37, 3.88, 7.06], [9.02, 6.26, 7.04], [7.67, 8.58, 7.05], [-4.51, 10.93, 7.08], [0.89, 1.57, 7.09], [-0.44, 3.91, 7.12], [-1.82, 6.25, 7.12], [-3.17, 8.59, 7.08], [-1.8, 10.95, 7.08], [3.61, 1.59, 7.08], [2.24, 3.91, 7.04], [0.88, 6.25, 7.11], [-0.48, 8.59, 7.1], [0.88, 10.94, 7.1], [6.31, 1.59, 7.09], [4.94, 3.91, 7.07], [3.57, 6.25, 7.09], [2.22, 8.58, 7.1], [4.92, 10.17, 9.2], [10.36, 0.79, 9.21], [8.99, 3.14, 9.2], [7.7, 5.48, 9.1], [6.3, 7.85, 9.12], [7.62, 10.11, 9.14], [-0.43, 0.75, 9.24], [-1.73, 3.08, 9.2], [10.33, 5.47, 9.16], [-4.52, 7.78, 9.25], [-3.15, 10.16, 9.15], [2.25, 0.81, 9.15], [0.91, 3.09, 9.26], [-0.49, 5.49, 9.22], [-1.88, 7.77, 9.3], [-0.47, 10.15, 9.22], [4.96, 0.88, 9.2], [3.63, 3.14, 9.24], [2.21, 5.49, 9.25], [0.84, 7.8, 9.26], [2.22, 10.16, 9.21], [7.66, 0.81, 9.23], [6.33, 3.21, 9.21], [4.92, 5.44, 9.14], [3.53, 7.79, 9.21], [3.51, 10.95, 11.26], [9.04, 1.59, 11.27], [6.31, 6.3, 11.05], [4.87, 8.52, 11.22], [6.37, 10.86, 11.3], [11.72, 1.41, 11.29], [10.53, 3.84, 11.22], [7.58, 8.62, 11.31], [-4.54, 10.88, 11.12], [0.98, 1.52, 11.36], [-0.32, 3.86, 11.38], [-3.03, 6.4, 11.48], [-3.16, 8.81, 11.4], [-1.86, 11.1, 11.23], [3.57, 1.68, 11.37], [2.27, 3.92, 11.25], [0.84, 6.23, 11.34], [-0.55, 8.54, 11.36], [0.88, 10.96, 11.27], [6.45, 1.74, 11.28], [4.95, 3.99, 11.35], [3.52, 6.19, 11.35], [2.12, 8.68, 11.29], [7.86, 4.5, 11.53]]}, "run_times": ["search for forms and paths on the learned potential PET-MAD, 32 runs (95 to 319 atoms): 2 to 4,752 s each on 8 vCPUs (AMD EPYC, AMD EPYC 9755, Intel Xeon).", "search for forms and paths on the learned potential PET-MAD, 4 runs (317 to 319 atoms): 97 to 18,709 s each on 16 vCPUs (AMD EPYC, AMD EPYC 9755, Intel Xeon).", "r²SCAN relaxations of forms, paths and saddles in the DFT code, 45 runs (317 to 319 atoms): 408 to 7,272 s each on 16 vCPUs (AMD EPYC, AMD EPYC 9755, Intel Xeon, Intel Xeon 6975P-C, Intel Xeon Platinum 8259CL, Intel Xeon Platinum 8488C).", "r²SCAN single point, with a search for lower electronic states, in the DFT code, 11 runs (317 to 319 atoms): 108 to 129 s each on one H100.", "PBEsol stresses of the perfect crystal, for its lattice, in the DFT code (2 atoms): 13 s on 16 vCPUs (AMD EPYC).", "PBEsol single point, with a search for lower electronic states, in the DFT code, 6 runs (317 to 319 atoms): 55 to 71 s each on one H100.", "RPBE stresses of the perfect crystal, for its lattice, in the DFT code (2 atoms): 13 s on 16 vCPUs (AMD EPYC).", "RPBE single point, with a search for lower electronic states, in the DFT code, 6 runs (317 to 319 atoms): 58 to 67 s each on one H100.", "r²SCAN relaxations of forms, paths and saddles in the DFT code, 27 runs (319 atoms): 16 to 115 s each on one H100.", "force constants on the learned potential PET-MAD, from which DFT's optimiser starts, 18 runs (319 atoms): 116 to 333 s each on 8 vCPUs (AMD EPYC, AMD EPYC 9755, Intel Xeon).", "r²SCAN single point, with a search for lower electronic states, in the DFT code (318 atoms): 100 s on one H200.", "PBEsol single point, with a search for lower electronic states, in the DFT code (318 atoms): 60 s on one H200.", "RPBE single point, with a search for lower electronic states, in the DFT code (318 atoms): 60 s on one H200.", "r²SCAN relaxations of forms, paths and saddles in the DFT code, 12 runs (95 to 96 atoms): 220 to 1,265 s each on 8 vCPUs (AMD EPYC, Intel Xeon).", "r²SCAN single point, with a search for lower electronic states, in the DFT code, 8 runs (95 to 96 atoms): 584 to 3,179 s each on 8 vCPUs (AMD EPYC, AMD EPYC 9755, Intel Xeon).", "PBEsol single point, with a search for lower electronic states, in the DFT code, 4 runs (95 to 96 atoms): 355 to 676 s each on 8 vCPUs (AMD EPYC, AMD EPYC 9755).", "RPBE single point, with a search for lower electronic states, in the DFT code, 4 runs (95 to 96 atoms): 338 to 767 s each on 8 vCPUs (AMD EPYC, AMD EPYC 9755)."]}